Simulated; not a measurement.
{"formula": "MnCoGe", "space_group": "P3m1", "property": "altermagnetism and spin splitting", "method": {"name": "r²SCAN", "program": "dft", "known_error": "Its classing of a given order agreed with a second analysis for all 137 antiferromagnets in our tests, so it is as sure as the calculated order and structure."}, "notes": ["The remaining notes are on the crystal's structure and ground state.", "r²SCAN puts the magnetic metals Cr, Fe and Co too low in energy beside many of their compounds, so one that has been made can seem unstable, most of all where that element is among its competing phases.", "r²SCAN can give a metal moments that are too large, or that the real one lacks, and can choose the wrong order.", "r²SCAN's large moments on Mn made several metals' volumes over 5% too large in our tests."], "caution": "The crystal's structure or ground state is in some doubt; see the notes after the results.", "structure": {"cell": {"a": 4.05, "c": 5.414}, "sites": [["Mn", "1a", 0, 0, 0], ["Mn", "1a", 0, 0, 0.4982], ["Co", "1b", "1/3", "2/3", 0.2178], ["Co", "1c", "2/3", "1/3", 0.7159], ["Ge", "1b", "1/3", "2/3", 0.7556], ["Ge", "1c", "2/3", "1/3", 0.26]], "relaxed_in": "r²SCAN", "starting_structure": "a calculated one from the Materials Project"}, "values": {"is_altermagnet": false, "largest_spin_moment_within_a_sphere_μB": 3.54, "best_other_order_less_best_altermagnet_meV_per_magnetic_atom": -59}, "measured": ["Measured on MnCoGe (hexagonal Ni2In-type, P63/mmc): ordered moment 2.4 μB (for Mn, NMR)."], "ground_state": {"method": "r²SCAN", "program": "dft", "energy_above_hull_meV_per_atom": 66, "magnetic_order": "antiferromagnetic", "kind_of_order_is_decided_in_this_method": false}, "notes_on_the_results": {"notes": ["In the calculated order, spins are parallel out to 2.70 Å, and opposed in all of the Mn1–Mn2 pairs at 2.72 Å and in none of the Co1–Mn2 pairs at 2.79 Å. An element's sites are numbered as they come in the structure. The real crystal's pattern can be another.", "It isn't an altermagnet, since a translation takes one spin's atoms to the other's, which makes the two spins' bands the same at every k-point. Of the orders that were searched, the best altermagnet lies 59 meV per magnetic atom higher. That compares the best order of each sort on the structure and k-points of the search's rougher runs, and so leaves out what each gains by relaxing.", "The remaining notes are on the crystal's structure and ground state.", "The crystal's structure is within 0.1 Å of space group P6_3mc.", "The crystal's relaxation began in space group P6_3/mmc with 6 atoms in the primitive cell, and didn't keep that symmetry.", "The crystal lies 66 meV per atom above another structure of this formula, one built by analogy with a form of MnRhGe, in space group Ima2.", "Another structure of this formula, one from the Materials Project in space group Pnma, lies 45 meV per atom below the crystal.", "The magnetic order is undecided, since the lowest states are too close to rank with confidence.", "Against the structure on which the magnetic orders were first compared, the lowest one's relaxation strains the crystal by up to 1.4% and shifts atoms by up to 0.14 Å."]}}